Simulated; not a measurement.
{"material": "amorphous Ge₄₃As₉Te₂₅Se₂₃", "family": "infrared chalcogenide glasses", "design": {"base": "Ge", "second": "As", "second_percent": 9, "third": "Se", "third_percent": 23, "fourth": "Te", "fourth_percent": 25}, "nominal_atomic_percent": {"As": 9.0, "Ge": 43.0, "Se": 23.0, "Te": 25.0}, "method": "One cell of this glass, which learned potentials quenched from the melt and DFT then relaxed. One cell's values scatter about the glass's. The melts were cooled under a load, which was chosen to bring six trial glasses near their measured densities. So fast a quench leaves more disorder than a real glass has, and the composition may really crystallise or unmix. VASP then calculated the cells in r²SCAN+rVV10 at one k-point, without spin. A cell counts as relaxed if no force is over 0.15 eV/Å. A learned potential proposes how the ions follow a strain or a field, and directions in which it slides are pinned. That can leave one cell's modulus a fifth too high. The moduli are Voigt's averages, an upper bound. Neighbours are counted within 0.4 Å of the sum of their covalent radii but not across four-membered rings, and their means are over the atoms. The mean bond length averages each kind of bond's median. The formation energy is from the elements' crystals and molecules, whose runs had their own cutoff and k-meshes, with no correction. The electrons' responses are plain r²SCAN's. The spectrum is of independent electrons on a finer mesh, with the empty bands raised by HSE06's shift. Tauc's line is fitted where α is 100,000 to 400,000 per cm. The index is at 1550 nm, from that spectrum alone. The index leaves out the defects' absorption, below the Tauc gap or under 0.25 eV in r²SCAN. A nearly gapless cell's index can be a fifth from the others'.", "check_against_measurements": {"summary": "Against measurements on chalcogenide films and glasses, this method's mean error, and its root-mean-square error in a change, were: density 3% low and 4% (32 cases, and 1 with no value); Young's modulus 14% low and 20% (32 cases); index 7% high and 11% (18 cases); dielectric constant κ 4% high and 24% (8 cases, and 2 with no value); Tauc gap 22% low and 29% (27 cases). Over amorphous materials of all sorts, they were 1% high and 2% for 50 bond lengths, and 1% high and 13% for 53 coordination numbers. Between like materials the Tauc gap did no better than predicting no change. There were too few cases to judge dielectric constant κ. No formation energy or thermal conductivity was compared.", "properties": {"density": {"bar": "met", "least_change_taken_as_resolved": "10%"}, "Young's modulus": {"bar": "missed, with an error in a change of 20%, against a bar of 13% and 44% for predicting no change", "least_change_taken_as_resolved": "22%"}, "refractive index": {"bar": "missed, with an error in a change of 11%, against a bar of 3.5% and 22% for predicting no change", "least_change_taken_as_resolved": "13%"}, "mean bond length": {"bar": "missed, with an error in a change of 2.7% among films, against a bar of 2% and 22% for predicting no change", "least_change_taken_as_resolved": "4%"}, "mean coordination number": {"bar": "missed, with an error in a change of 13% (15% among films), against a bar of 10% and 69% for predicting no change", "least_change_taken_as_resolved": "17%"}}, "failed": {"Tauc gap, between like materials": "an error in a change of 29%, against a bar of 9% and 24% for predicting no change"}}, "atoms_in_the_cell": {"As": 10, "Ge": 43, "Se": 23, "Te": 25}, "density_g_per_cm3": 5.07, "youngs_modulus_gpa": 26.759, "mean_coordination": 2.851, "mean_bond_length_angstrom": 2.537, "formation_energy_ev_per_atom": -0.005, "refractive_index": 3.956, "tauc_gap_ev": 0.617, "bulk_modulus_gpa": 22.317, "shear_modulus_gpa": 10.291, "hse06_gap_between_levels_at_gamma_ev": 0.686, "failures": ["It gave no response to a field. Its gap in r²SCAN is under 0.25 eV, which is too narrow for a finite field."], "structure_from_the_learned_potential": {"cubic_cell_side_angstrom": 14.354, "positions_angstrom": {"As": [[2.724, 7.338, 8.752], [0.632, 13.249, 7.266], [11.342, 0.217, 8.791], [12.158, 0.398, 11.095], [0.19, 14.097, 10.87], [0.791, 0.92, 8.759], [0.744, 5.861, 9.079], [4.189, 5.52, 8.021], [5.627, 5.303, 4.172], [8.381, 5.13, 1.234]], "Ge": [[11.256, 11.549, 6.155], [7.137, 6.651, 2.741], [6.786, 10.412, 4.61], [3.86, 7.403, 11.044], [12.17, 3.775, 2.249], [7.805, 7.01, 6.891], [5.442, 10.065, 2.383], [11.309, 8.465, 9.997], [8.15, 13.426, 12.467], [2.912, 10.354, 2.101], [8.114, 12.945, 7.739], [8.388, 4.525, 6.887], [7.674, 6.227, 13.475], [5.633, 11.367, 0.127], [7.415, 13.606, 2.506], [11.415, 3.259, 4.541], [12.91, 1.915, 7.92], [5.68, 2.679, 5.137], [0.141, 6.776, 11.278], [5.135, 1.849, 11.622], [11.386, 10.847, 13.224], [0.382, 9.712, 9.359], [10.821, 1.526, 13.928], [7.739, 0.919, 8.949], [3.084, 3.035, 4.57], [7.287, 1.778, 0.431], [6.569, 10.079, 12.424], [12.125, 4.219, 8.723], [5.451, 6.647, 6.198], [6.76, 3.263, 12.828], [13.667, 11.211, 3.437], [10.224, 12.639, 4.222], [14.093, 7.724, 7.875], [3.469, 1.974, 8.542], [13.735, 9.965, 1.332], [6.372, 8.884, 8.646], [6.427, 13.819, 14.186], [0.593, 3.34, 11.253], [8.544, 8.567, 12.972], [5.87, 14.304, 5.408], [3.66, 2.645, 1.049], [12.62, 12.69, 7.912], [0.029, 5.233, 4.976]], "Se": [[0.852, 5.225, 12.884], [12.57, 9.885, 5.144], [14.31, 4.891, 2.629], [5.246, 12.971, 3.509], [8.555, 4.516, 11.979], [7.883, 11.599, 11.015], [8.668, 11.385, 2.894], [12.125, 5.163, 5.763], [12.172, 7.053, 11.708], [5.743, 7.936, 1.293], [9.734, 3.503, 8.561], [1.162, 8.954, 11.502], [12.889, 1.996, 0.893], [9.364, 1.838, 1.561], [1.446, 3.732, 6.23], [5.851, 2.35, 2.19], [11.688, 7.765, 7.76], [4.285, 0.536, 13.498], [8.714, 1.018, 11.234], [4.805, 9.771, 10.709], [3.457, 3.262, 10.658], [5.869, 6.457, 9.524], [6.33, 3.303, 7.474]], "Te": [[8.684, 0.076, 5.451], [0.938, 1.218, 12.853], [8.516, 8.042, 4.472], [12.68, 1.15, 5.412], [12.207, 13.266, 2.652], [5.219, 5.224, 13.61], [8.834, 3.623, 4.459], [9.258, 10.564, 7.437], [12.5, 11.009, 10.026], [5.548, 12.351, 7.23], [2.086, 11.517, 8.617], [13.866, 11.813, 13.876], [5.188, 0.024, 9.731], [2.203, 1.272, 2.928], [3.065, 11.677, 14.19], [1.361, 8.294, 1.541], [0.815, 7.668, 5.482], [4.59, 9.057, 6.301], [12.137, 3.057, 11.278], [11.288, 9.277, 1.047], [1.784, 11.747, 4.049], [10.074, 13.054, 14.225], [8.823, 7.939, 10.4], [10.88, 5.87, 1.336], [3.33, 5.162, 2.968]]}}, "structure_relaxed_by_dft": {"cubic_cell_side_angstrom": 14.273, "positions_angstrom": {"As": [[2.67, 7.387, 8.783], [0.686, 13.156, 7.25], [11.276, 0.181, 8.729], [12.116, 0.298, 11.04], [0.257, 13.972, 10.757], [0.837, 0.924, 8.681], [0.7, 5.839, 9.015], [4.122, 5.565, 8.012], [5.58, 5.232, 4.212], [8.434, 5.094, 1.288]], "Ge": [[11.174, 11.465, 6.153], [7.127, 6.583, 2.765], [6.66, 10.265, 4.732], [3.665, 7.323, 11.149], [12.141, 3.676, 2.195], [7.757, 6.956, 6.934], [5.436, 10.055, 2.436], [11.187, 8.54, 9.874], [8.05, 13.325, 12.307], [2.915, 10.344, 2.12], [7.875, 12.904, 7.664], [8.261, 4.451, 6.85], [7.667, 6.249, 13.519], [5.628, 11.353, 0.196], [7.66, 13.477, 2.333], [11.369, 3.152, 4.483], [12.86, 1.875, 7.893], [5.395, 2.723, 5.102], [0.079, 6.718, 11.228], [5.13, 1.891, 11.589], [11.261, 10.65, 13.1], [0.478, 9.636, 9.317], [10.839, 1.399, 13.763], [7.767, 0.974, 8.922], [2.912, 3.033, 4.459], [7.305, 1.77, 0.455], [6.517, 10.051, 12.459], [12.028, 4.183, 8.653], [5.387, 6.693, 6.212], [6.791, 3.268, 12.781], [13.595, 11.141, 3.406], [10.196, 12.543, 4.196], [13.996, 7.72, 7.811], [3.597, 1.953, 8.492], [13.661, 9.891, 1.294], [6.514, 8.543, 8.977], [6.382, 13.778, 14.054], [0.596, 3.336, 11.163], [8.495, 8.584, 12.984], [5.925, 0.115, 5.06], [3.659, 2.743, 1.011], [12.573, 12.579, 7.864], [14.261, 5.207, 4.945]], "Se": [[0.709, 5.167, 12.878], [12.495, 9.804, 5.106], [14.265, 4.858, 2.6], [5.293, 13.243, 3.107], [8.585, 4.559, 11.976], [7.743, 11.472, 10.875], [8.686, 11.224, 2.949], [11.999, 5.107, 5.705], [12.046, 7.171, 11.658], [5.637, 7.877, 1.401], [9.612, 3.49, 8.564], [1.197, 8.84, 11.517], [12.93, 1.96, 0.768], [9.446, 1.862, 1.505], [1.431, 3.705, 6.225], [5.9, 2.609, 2.169], [11.571, 7.734, 7.686], [4.222, 0.613, 13.483], [8.802, 0.989, 11.182], [4.785, 9.594, 10.747], [3.542, 3.337, 10.549], [5.811, 6.164, 9.677], [6.165, 3.185, 7.379]], "Te": [[8.679, 0.121, 5.433], [0.933, 1.206, 12.764], [8.453, 8.021, 4.514], [12.682, 1.08, 5.395], [12.148, 13.213, 2.612], [5.226, 5.215, 13.571], [8.774, 3.516, 4.423], [9.12, 10.55, 7.44], [12.474, 10.943, 10.043], [5.284, 12.553, 6.876], [2.163, 11.482, 8.65], [13.754, 11.713, 13.734], [5.194, 0.042, 9.742], [2.18, 1.223, 2.841], [3.067, 11.692, 14.137], [1.407, 8.254, 1.519], [0.803, 7.641, 5.39], [4.322, 8.944, 5.671], [12.054, 2.963, 11.186], [11.199, 9.198, 1.081], [1.76, 11.706, 4.079], [9.892, 12.832, 14.102], [8.749, 7.7, 10.453], [10.924, 5.844, 1.361], [3.306, 5.212, 2.961]]}}, "run_times": ["melt and quench on a learned NEP in LAMMPS, and an anneal on PET-MAD-S 1.6, 6 runs (99 to 101 atoms): 895 to 1,108 s each on 4 vCPUs (AMD EPYC).", "r²SCAN+rVV10 relaxation in VASP, 6 runs (99 to 101 atoms): 705 to 2,129 s each on 16 vCPUs (AMD EPYC, Intel Xeon).", "r²SCAN response to a field in VASP, 2 runs (99 to 101 atoms): 2,669 to 2,919 s each on 16 vCPUs (AMD EPYC, Intel Xeon).", "r²SCAN+rVV10 force constants in VASP, 2 runs (99 to 101 atoms): 662 to 919 s each on 16 vCPUs (AMD EPYC).", "r²SCAN+rVV10 elastic constants in VASP, 6 runs (99 to 101 atoms): 764 to 1,498 s each on 16 vCPUs (AMD EPYC, Intel Xeon).", "HSE06 levels in VASP, 4 runs (99 to 101 atoms): 152 to 525 s each on 16 vCPUs (AMD EPYC, Intel Xeon).", "r²SCAN optical spectrum in VASP, 4 runs (99 to 101 atoms): 352 to 817 s each on 16 vCPUs (AMD EPYC, Intel Xeon).", "r²SCAN response to a field in VASP, with no result, 2 runs: 103 to 122 s each on 16 vCPUs (AMD EPYC)."]}